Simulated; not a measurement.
{"formula": "Cr", "space_group": "Im-3m", "property": "sound speeds, the Debye temperature, and rough estimates of the thermal conductivity", "method": {"name": "Christoffel's equation for sound, starting from the crystal as relaxed in rev-vdW-DF2", "program": "VASP 6.6.1", "run_in": "rev-vdW-DF2", "by_quantity": ["Debye temperature, longitudinal speed of sound, transverse speed of sound: rev-vdW-DF2, from the elastic constants"], "in_general": "The elastic constants, from strained cells in the ground state's own method, give the speeds and the Debye temperature. Cahill's model gives the conductivity of a glass, and Slack's formula a rough one for the crystal, with no scattering calculated and the anharmonicity guessed from Poisson's ratio. In our test on 51 measured crystals, with r²SCAN's elastic constants, Slack's was typically off by a factor of 2.6, either way. The ground state's own program gives the stresses. Our own scripts fit the elastic constants to them, and apply the published formulas."}, "structure": {"cell": {"a": 2.84}, "sites": [["Cr", "2a", 0, 0, 0]], "relaxed_in": "rev-vdW-DF2", "starting_structure": "a measured one from the Crystallography Open Database"}, "values": {"longitudinal_sound_speed_of_a_polycrystal_in_km/s": 7.2, "shear_sound_speed_of_a_polycrystal_in_km/s": 4.15, "Debye_mean_of_the_sound_speeds_in_km/s": 4.56, "highest_sound_speed_in_any_direction_in_km/s": 7.95, "lowest_sound_speed_in_any_direction_in_km/s": 3.62, "acoustic_impedance_of_a_polycrystal_in_MRayl": 54.3, "Debye_temperature_from_the_elastic_constants_in_K": 602, "least_lattice_thermal_conductivity_at_300_K_by_Cahill's_model_in_W/(m_K)": 1.34, "lattice_thermal_conductivity_at_300_K_by_Slack's_formula_in_W/(m_K)": null}, "notes_on_the_results": {"notes": ["Sound, from the elastic constants by VASP's rev-vdW-DF2: in a polycrystal 7.20 km/s lengthwise and 4.15 in shear, from a bulk modulus of 217 GPa, a shear modulus of 130 GPa and a density of 7.54 g/cm³. Its acoustic impedance is 54.3 MRayl.", "The three waves' speeds in km/s are 7.95, 3.62 and 3.62 along a. Over all directions they range from 3.62 to 7.95.", "Debye temperature: 602 K, from a mean speed of 4.56 km/s, which is over the single crystal's directions and weights the slowest waves most.", "Cahill's model gives 1.34 W/(m K) at 300 K for the conductivity that its lattice would have as a glass, which is roughly the least that it could have.", "In rev-vdW-DF2 it is a metal, whose electrons carry and scatter heat, so Slack's estimate is left out."]}, "run_times": {"this_calculation": ["The learned potential PET-OMat, finite-difference Hessian to precondition DFT's relaxation, 3 runs (2 atoms): 1 s each on 4 vCPUs (AMD EPYC), summing to 3 s.", "VASP, rev-vdW-DF2 relaxation in a fixed cell for the elastic constants, 3 runs (2 atoms, 29×29×29 k-mesh, spin-polarised, 1 step): 77 s to 11 min each on 16 vCPUs, summing to 24 min.", "Together these used 6.3 vCPU-hours."]}}